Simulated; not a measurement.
{"step": "SiH* → H* + Si*", "face": "C54-TiSi₂(131)", "about": "Part of a network of reactions for the thermal atomic layer deposition of TiSi2 on itself. The slab was cut from the crystal at rev-vdW-DF2's lattice (a = 4.805, b = 8.267, c = 8.541 Å), and is 7.5 Å thick, with its lowest 50% of atoms held and Si and Ti outermost. In rev-vdW-DF2 its surface energy is 10% above that of the lowest face that was tried, (111), at chemical potentials midway between those of the film's equilibria with its two neighbouring solids. In rev-vdW-DF2's tests of this slab with Cl, CO and an adatom, a finer k-mesh than the energies' moved an energy of adsorption by up to 0.01 eV (0.8%), a wider cell (where the site was the same) by 0.008 eV (0.5%), and more held layers by 0.01 eV (0.7%), where the percentages are of those energies' mean size. By rev-vdW-DF2's static energies this ending would take up more Si even at the film's Si-poor limit, so a lone fragment here binds to a face that would probably be partly covered. The film is taken to be this form of the crystal, though it may grow in another, or be amorphous.", "method": "Plane-wave PAW DFT in our DFT code. rev-vdW-DF2 made the structures and vibrations, from starts that learned potentials proposed, and r²SCAN+rVV10, optB88-vdW and RPBE are single points on those structures. optB88-vdW is close kin to rev-vdW-DF2, so their agreement shows little, and RPBE has no dispersion, so it binds large fragments too weakly. A star marks what is adsorbed. Each fragment is alone in its cell on a clean face, where a film that grows is crowded and rough. Energies are electronic, with no zero-point energy unless they say so. The slab is Ti24Si48, with its lowest 36 atoms held, in a cell of 1.11 nm² by 22.5 Å, with a dipole correction. Its k-mesh is 2×2 shifted for structures and 3×3 shifted for energies, which are extrapolated from a Gaussian smearing of 0.2 eV. Each energy had a search for lower electronic states. rev-vdW-DF2's also tested for a magnet, and the other methods have spin only where it found one. Wavenumbers are with the slab held still, so by the reduced mass the stretch of a bond to one of its atoms is too low, by up to about half where that atom is much the lighter. Reactants and products are each at their lowest found, and apart, from runs that aren't among those timed here. Atoms count as bonded within 1.22 times the sum of their covalent radii plus 0.1 Å, and hollows of different stacking aren't told apart.", "search": "The learned potential PET-MAD began 18 scans and 40 guesses with the bonds half made, and refined the lowest, which it also tried at 24 other places. Another learned potential climbed from 32 copies of the lowest tops. DFT tried 2 of the lowest paths, and a lower one may exist. Moves between sites and conformers are taken to be faster than the step. One calculator jumped between all these structures, which is the likely cause of any warning on its trajectory's energy.", "known_errors": ["Against 15 barriers of small molecules on Ru, Rh, Ir and NiAl, derived from measurements (three are those of functionals that match molecular beams, one of them RPBE), the mean absolute error was 0.41 eV (46% of the mean size) in rev-vdW-DF2, 0.50 (55%) in r²SCAN+rVV10, 0.35 (39%) in optB88-vdW and 0.16 (18%) in RPBE. On average rev-vdW-DF2 put the 7 from the gas 0.56 eV (77%) too low, the 5 splittings on the surface 0.29 eV (31%) too low and the 3 recombinations 0.28 eV (22%) too high. In rev-vdW-DF2, 29 differences between them of over 0.2 eV (0.87 on average) were 58% off, and 86% had the right sign. So rev-vdW-DF2 missed our pass mark (0.2 eV and 25%, with differences under 50% off and 85% right in sign). RPBE met it. Trends between faces are barely tested. No measured case had a halogen, a precursor or a large ligand, or was on Mo or a silicide.", "A random 162 steps were searched again on PET-MAD alone, about three times as hard and from another seed. In rev-vdW-DF2 its top was over 0.1 eV lower (about 14% of a typical barrier) in 24, and that much higher in 11. Only 10 of the lower ones were converged saddles that lead to the products, and those were at most 0.5 eV lower.", "As a test of the program alone, VASP made r²SCAN+rVV10 single points on the same structures for 1099 steps of smaller fragments without spin. Its barriers differed from our DFT code's by a mean 0.004 eV (0.6% of their mean size), and by at most 0.03."], "outcome": "The top is a saddle that was converged on DFT's forces, with a negative curvature along its mode. DFT relaxations from its two sides gave the structures before and after it. Those could stop at 0.05 eV/Å, so either may be a shelf and no true minimum.", "top_above_the_reactants_eV": {"rev-vdW-DF2": 0.19, "r²SCAN+rVV10": 0.22, "optB88-vdW": 0.22, "RPBE": 0.19, "range": "0.03 eV, 15% of their mean size (0.03 eV without RPBE)"}, "reaction_energy_eV": {"rev-vdW-DF2": -0.06, "r²SCAN+rVV10": -0.04, "optB88-vdW": -0.04, "RPBE": -0.04, "range": "0.02 eV, of values near zero (0.02 eV without RPBE)", "signs": "agree"}, "rates": {"about": "By transition-state theory, at kT/h over the highest in free energy of the top and the two sides, with no tunnelling, diffusion or count of equivalent paths. Where two fragments meet, a constant is per site, and is to be multiplied by both coverages. The adsorbate's atoms vibrate harmonically on a rigid slab, with imaginary modes and those under 50 cm⁻¹ raised to that, which understates the entropy of what is loosely bound.", "°C": [200, 300, 400], "forward": {"rev-vdW-DF2_zero_point_change_to_the_top_eV": -0.06, "rev-vdW-DF2_prefactor_over_the_top_at_300_°C_per_s": "1.0e+13", "log10_rate_constant_per_s": {"rev-vdW-DF2": [11.5, 11.8, 12.1], "r²SCAN+rVV10": [11.2, 11.6, 11.8], "optB88-vdW": [11.2, 11.6, 11.8], "RPBE": [11.6, 11.9, 12.1], "range": [0.4, 0.3, 0.3], "range_without_RPBE": [0.3, 0.2, 0.3]}}, "backward": {"rev-vdW-DF2_zero_point_change_to_the_top_eV": -0.05, "rev-vdW-DF2_prefactor_over_the_top_at_300_°C_per_s": "9.5e+12", "log10_rate_constant_per_s": {"rev-vdW-DF2": [10.8, 11.3, 11.6], "r²SCAN+rVV10": [10.6, 11.1, 11.4], "optB88-vdW": [10.6, 11.1, 11.4], "RPBE": [11.0, 11.4, 11.7], "range": [0.4, 0.3, 0.3], "range_without_RPBE": [0.2, 0.2, 0.2]}}}, "in_rev-vdW-DF2": {"apart": {"SiH*": "Si to 3 Si and 2 Ti; H to 1 Ti", "H*": "H to 2 Ti", "Si*": "Si to 3 Si and 2 Ti"}, "along_the_path": {"before": {"eV_against_the_top_on_the_structures_mesh": -0.2, "parting_Si1–H2_Å": 1.63, "bonded": "Si to 3 Si and 2 Ti; H to 1 Ti"}, "top": {"eV_against_the_top_on_the_structures_mesh": 0.0, "parting_Si1–H2_Å": 1.98, "bonded": "Si to 3 Si and 2 Ti; H to 1 Ti"}, "after": {"eV_against_the_top_on_the_structures_mesh": -0.27, "parting_Si1–H2_Å": 2.77, "bonded": "Si to 3 Si and 2 Ti; H to 2 Ti"}}, "at_the_top": {"bonds_to_the_slab_Å": {"Si1–Si(s)": [2.41, 2.46, 2.67], "Si1–Ti(s)": [2.75, 2.79], "H2–Ti(s)": [1.85]}, "bader_charge_e": -0.49, "bader_charges_e": {"Si1": -0.04, "H2": -0.45}, "work_function_eV": {"clean": 4.38, "with_it": 4.64}, "d_band_centre_of_the_bonded_atoms_when_clean_eV": 0.95, "largest_move_of_a_slab_atom_Å": 0.22, "wavenumbers_cm-1": "592i 169 232 274 610 1283", "structure_Å": "Si1 0.00 0.00 1.23; H2 1.93 -0.45 1.12; Si(s) 0.80 -0.98 -0.82; Si(s) -1.96 0.29 -0.56; Si(s) -0.28 2.14 0.04; Ti(s) 2.30 0.94 -0.04; Ti(s) -1.30 -2.09 -0.01"}}, "run_times": ["a search for a fragment's poses with the learned potential PET-MAD (74 atoms): 90 s on 16 vCPUs (AMD EPYC).", "a search for a step's saddles with the learned potential PET-MAD (74 atoms): 682 s on 16 vCPUs (Intel Xeon).", "rev-vdW-DF2 search for a saddle and its ends in our DFT code, with the learned potential PET-MAD choosing the steps (74 atoms): 312 s on 16 vCPUs (AMD EPYC).", "rev-vdW-DF2 relaxation of a slab in our DFT code (72 atoms): 31 s on 16 vCPUs (AMD EPYC).", "rev-vdW-DF2 single point on a slab in our DFT code, with a search for lower electronic states, 3 runs (72 to 74 atoms): 17 to 180 s each on 16 vCPUs (AMD EPYC, Intel Xeon).", "r²SCAN+rVV10 single point on a slab in our DFT code, with a search for lower electronic states, 2 runs (72 to 74 atoms): 88 to 97 s each on 16 vCPUs (AMD EPYC).", "optB88-vdW single point on a slab in our DFT code, with a search for lower electronic states, 2 runs (72 to 74 atoms): 26 to 41 s each on 16 vCPUs (AMD EPYC).", "RPBE single point on a slab in our DFT code, with a search for lower electronic states, 2 runs (72 to 74 atoms): 25 to 38 s each on 16 vCPUs (AMD EPYC, Intel Xeon).", "searches for saddles and their ends with a learned potential, and not DFT (74 atoms): 15 s on one shared H100.", "rev-vdW-DF2 force constants of an adsorbate by finite differences in our DFT code (74 atoms): 150 s on 16 vCPUs (Intel Xeon)."]}